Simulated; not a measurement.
{"formula": "Ga3AlAs4", "space_group": "P-43m", "property": "a dopant's or impurity's charge states, levels and formation energy", "of": {"defect": "interstitial F"}, "series": ["Guests between the atoms in Ga3AlAs4 (P-43m)", "F between the atoms in different crystals"], "results": {"r²SCAN": {"method": {"name": "r²SCAN supercell at one k-point, searched from several starting structures in PBEsol, corrected for its size, and set against HSE06's band edges, with the energies of the states that are stable or nearly so from a larger supercell of 96 atoms at four k-points", "program": "VASP 6.6.1 for the supercells and the alignment of the band edges, and our DFT code for the host's permittivities, gap in HSE06 and competing phases, with our own scripts for the search, the relaxations and the size correction", "known_error": "As it's run here, against 10 measured levels of interstitials (all in Si or Ge), this method was 0.08 eV off on average, or 7% of the gap (18% at worst), where guessing mid-gap is 27% off. Any that it didn't find in the gap (2) count as at its edge. That passed our mark. The tests of the method as it's run here weren't blind: the calculation, and our rules for which values count, were refined after results on those cases had been seen, though nothing was fitted to them. Formation energies were checked only for 8 interstitial 3d metals in Si, and were 0.43 eV (16%) from measured ones on average, and mostly too low.", "formation_energies": "They are VASP's, all raised by 0.05 eV, which is our DFT code's difference from it on single points at a charge of −1, each with its own elements. That is because VASP's PAW files here are lighter."}, "values": {"host_band_gap_in_HSE06_eV": 1.67, "stable_charges": [1, -1], "transition_levels": [{"charges": "+1/-1", "above_valence_band_eV": 0.17, "below_conduction_band_eV": 1.51}], "formation_energy_with_fermi_level_at_valence_band_top_eV": {"+1": 2.47, "-1": 2.8}, "formation_energy_with_fermi_level_in_mid_gap_eV": 1.96, "growth_for_these_energies": {"favours_the_defect": "most", "chemical_potentials_from_elements_at_0_K_eV": {"F": -4.75}, "in_equilibrium_with": ["elemental As", "solid AlAs from the Materials Project", "solid AlF₃ from the Materials Project"]}}, "bader_charges": {"method": "Bader's partition of r²SCAN's density in our DFT code, on VASP's structures and spins, in units of e. They are usually much smaller than formal charges.", "by_the_cell's_charge": {"+1": {"guest": -0.86, "nearest_neighbours": [{"element": "Al", "count": 1, "mean_charge": 2.22, "in_the_perfect_crystal": 2.1}, {"element": "As", "count": 1, "mean_charge": -0.05, "in_the_perfect_crystal": -1.1}]}, "−1": {"guest": -0.93, "nearest_neighbours": [{"element": "Al", "count": 1, "mean_charge": 2.22, "in_the_perfect_crystal": 2.1}]}}}, "second_code": {"method": "Our DFT code repeated the stable states in r²SCAN as single points on VASP's structures and spins, with its own PAW files and its own energies of the elements. It then searched each for a lower electronic state, with the spin free and the atoms held. The structures, the band edges, any change in a larger supercell and any hydrogen-like estimate are taken from the first calculation, so those aren't checked.", "levels_above_valence_band": {"(+1/−1)": {"VASP_eV": 0.17, "dft_eV": 0.17, "difference_as_percent_of_the_gap": 0.2}}, "formation_energy_from_the_elements_in_mid_gap": {"VASP_eV": -2.84, "dft_eV": -2.79, "difference_as_percent": 1.8}, "search_by_charge": {"+1": "It found no state more than 0.05 eV lower.", "−1": "It found no state more than 0.05 eV lower."}}}, "HSE06": {"method": {"name": "HSE06 supercell at one k-point, with the atoms relaxed from where r²SCAN left them after a search in PBEsol, and corrected for its size, with r²SCAN's changes of energy in a larger supercell of 96 atoms at four k-points", "program": "Our DFT code, after the semilocal runs in VASP 6.6.1, with our own scripts for the search, the relaxations and the size correction", "known_error": "As it's run here, against 9 measured levels of interstitials (all in Si or Ge), this method was 0.13 eV off on average, or 12% of the gap (28% at worst), where guessing mid-gap is 26% off. Any that it didn't find in the gap (2) count as at its edge. That missed our pass mark, since it lacked over a fifth of the levels. It gave no value for 1 more. The tests of the method as it's run here weren't blind: the calculation, and our rules for which values count, were refined after results on those cases had been seen, though nothing was fitted to them."}, "values": {"host_band_gap_eV": 1.67, "stable_charges": [1, -1], "transition_levels": [{"charges": "+1/-1", "above_valence_band_eV": 0.26, "below_conduction_band_eV": 1.42}]}}, "DD-RSH-CAM": {"method": {"name": "DD-RSH-CAM supercell at one k-point, with the atoms relaxed from where r²SCAN left them after a search in PBEsol, and corrected for its size, with r²SCAN's changes of energy in a larger supercell of 96 atoms at four k-points", "program": "Our DFT code, after the semilocal runs in VASP 6.6.1, with our own scripts for the search, the relaxations and the size correction", "known_error": "As it's run here, against 9 measured levels of interstitials (all in Si or Ge), this method was 0.23 eV off on average, or 20% of the gap (54% at worst), and mostly too high, where guessing mid-gap is 26% off. Any that it didn't find in the gap (2) count as at its edge. That missed our pass mark, since it lacked over a fifth of the levels. It gave no value for 1 more. The tests of the method as it's run here weren't blind: the calculation, and our rules for which values count, were refined after results on those cases had been seen, though nothing was fitted to them."}, "values": {"host_band_gap_eV": 1.89, "stable_charges": [1, -1], "transition_levels": [{"charges": "+1/-1", "above_valence_band_eV": 0.28, "below_conduction_band_eV": 1.62}]}}}, "agreement": "The functionals r²SCAN, HSE06 and DD-RSH-CAM agree that this defect can turn positive (a donor level) or negative (an acceptor level), and that it is stable at a charge of +1 and −1. A level counts here however deep it is, and needn't dope the crystal. The one level that can be compared is (+1/−1): r²SCAN, HSE06 and DD-RSH-CAM put it 10%, 16% and 15% of the way up their gaps, and differ by 6% of the gap. These results aren't independent: the hybrids start from r²SCAN's structures and spins, or from each other's, and try no other charge, and r²SCAN takes HSE06's band edges.", "formation_energy_from_the_elements_in_mid_gap": {"about": "The guest comes from its element at 0 K, and any atom that it replaces returns to its own, so no compound limits their chemical potentials. The Fermi level is in the middle of HSE06's gap, and each method has its own lowest charge there. The elements have r²SCAN's structures and magnetic orders in each method, but for weak moments and moves worth under 0.05 eV, and any change that r²SCAN found in a larger supercell is added in each. Unless it's noted otherwise, the r²SCAN and rev-vdW-DF2 values are VASP's, shifted by our DFT code's difference from it on single points in r²SCAN. The HSE06 value comes from the same code and supercells as its levels, with no dispersion forces. The rev-vdW-DF2 value comes from single points in VASP on r²SCAN's structures and spins, at each charge within 0.5 eV of the lowest in r²SCAN. HSE06's and rev-vdW-DF2's formation energies haven't been checked against measurements.", "r²SCAN": {"program": "VASP, shifted towards our DFT code", "charge": -1, "energy_eV": -2.79}, "HSE06": {"program": "our DFT code", "charge": -1, "energy_eV": -2.51, "by_charge_with_fermi_level_at_valence_band_top_eV": {"+1": -2.19, "−1": -1.68}}, "rev-vdW-DF2": {"program": "VASP, shifted towards our DFT code", "charge": -1, "energy_eV": -2.76}, "agreement": {"on_the_sign": "they agree", "spread_eV": 0.28, "spread_as_percent_of_the_mean_size": 10}}, "explaining_quantities": {"about": "These are for the first supercell, and the charges that came out stable, except those whose energy is only an estimate. Each functional relaxes from the last one's structure, and stops once it's predicted to gain under 8 meV more (16 in r²SCAN, after its first step), so distances may be a few hundredths of an Å off its own minimum, or still the last one's. One k-point can split bonds that should be equal, by as much as 6% for a soft centre in a narrow gap, and so a splitting of that size doesn't show a real distortion. A guest's move off its site may be false too. Orbitals are Kohn–Sham ones at the supercell's one k-point, which misses the band edges, and count from that functional's own valence-band top with no correction for the cell's charge, so they aren't transition levels. The nearest atoms needn't all be bonded.", "host_band_edges_on_r²SCAN's_structure_with_the_mean_potentials_aligned": {"r²SCAN": {"valence_band_top_eV": 0.0, "conduction_band_bottom_eV": 1.28}, "HSE06": {"valence_band_top_eV": -0.18, "conduction_band_bottom_eV": 1.49}}, "host_static_permittivity_in_r²SCAN_principal_values": [12.6, 12.6, 12.6], "r²SCAN": {"moments_and_shares": "within VASP's atomic spheres", "by_charge": {"+1": {"no_atom_moved_in_this_functional": true, "nearest_atoms_Å": {"Al": [1.77], "As": [1.98, 2.97], "Ga": [3.12]}, "largest_move_of_a_host_atom_Å": 0.72, "the_cell's_moment_μB": 0, "highest_filled_orbital": {"eV": -0.71, "percent_on_the_guest": 0}, "lowest_empty_orbital": {"eV": 1.09, "percent_on_the_guest": 12}}, "-1": {"no_atom_moved_in_this_functional": true, "nearest_atoms_Å": {"Al": [1.83], "Ga": [2.5, 2.5, 2.52]}, "largest_move_of_a_host_atom_Å": 0.38, "the_cell's_moment_μB": 0, "highest_filled_orbital": {"eV": -0.58, "percent_on_the_guest": 0}, "lowest_empty_orbital": {"eV": 1.94, "percent_on_the_guest": 0}}}}, "HSE06": {"moments_and_shares": "Hirshfeld's and Voronoi's, in our DFT code", "by_charge": {"+1": {"nearest_atoms_Å": {"Al": [1.76], "As": [1.92, 2.99], "Ga": [3.16]}, "largest_move_of_a_host_atom_Å": 0.68, "the_cell's_moment_μB": 0, "highest_filled_orbital": {"eV": -0.75, "percent_on_the_guest": 0}, "lowest_empty_orbital": {"eV": 1.69, "percent_on_the_guest": 10}}, "-1": {"nearest_atoms_Å": {"Al": [1.82], "Ga": [2.51, 2.51, 2.53]}, "largest_move_of_a_host_atom_Å": 0.38, "the_cell's_moment_μB": 0, "highest_filled_orbital": {"eV": -0.63, "percent_on_the_guest": 1}, "lowest_empty_orbital": {"eV": 2.29, "percent_on_the_guest": 1}}}}, "DD-RSH-CAM": {"moments_and_shares": "Hirshfeld's and Voronoi's, in our DFT code", "by_charge": {"+1": {"nearest_atoms_Å": {"Al": [1.73], "As": [1.89, 3.0], "Ga": [3.15]}, "largest_move_of_a_host_atom_Å": 0.67, "the_cell's_moment_μB": 0, "highest_filled_orbital": {"eV": -0.74, "percent_on_the_guest": 0}, "lowest_empty_orbital": {"eV": 1.77, "percent_on_the_guest": 10}}, "-1": {"nearest_atoms_Å": {"Al": [1.81], "Ga": [2.5, 2.5, 2.52]}, "largest_move_of_a_host_atom_Å": 0.39, "the_cell's_moment_μB": 0, "highest_filled_orbital": {"eV": -0.61, "percent_on_the_guest": 0}, "lowest_empty_orbital": {"eV": 2.33, "percent_on_the_guest": 1}}}}}, "structure": {"host": {"relaxed_in": "r²SCAN", "relaxed_by": "our DFT code", "cell": {"a": 5.671}, "sites": [["Ga", "3c", 0, 0.5, 0.5], ["Al", "1a", 0, 0, 0], ["As", "4e", 0.2498, 0.2498, 0.2498]], "starting_structure": "an ordered model of a disordered alloy, made by putting other elements into a structure from the Materials Project or the Crystallography Open Database and relaxing it with the learned potential PET-OMat"}, "defect_in_r²SCAN": {"supercell_vectors_Å": [[-5.671, -5.671, 5.671], [-5.671, 5.671, 5.671], [-5.671, 0.0, -11.342]], "the_16_nearest_atoms_from_the_guest_by_charge_Å": {"+1": [["Al", -1.34, -0.83, -0.81], ["As", 0.67, 1.31, 1.32], ["As", 0.28, -2.09, -2.08], ["Ga", 1.85, -0.55, 2.46], ["Ga", 1.87, 2.45, -0.54], ["As", -2.57, 0.89, -1.98], ["As", -2.58, -2.01, 0.91], ["Ga", -1.25, 2.39, 2.41], ["As", 3.12, -1.94, 0.87], ["As", 3.13, 0.87, -1.92], ["Ga", 1.7, -0.54, -3.35], ["Ga", 1.67, -3.37, -0.52], ["As", 0.3, 3.71, -1.92], ["As", 0.29, -1.94, 3.72], ["Ga", -1.1, 2.29, -3.36], ["Ga", -1.12, -3.39, 2.31]], "-1": [["Al", 1.06, -1.06, -1.05], ["Ga", -1.52, 1.52, -1.28], ["Ga", 1.28, 1.52, 1.52], ["Ga", -1.53, -1.29, 1.53], ["As", 2.83, 0.16, 0.16], ["As", -0.16, -2.83, 0.16], ["As", -0.16, 0.16, -2.83], ["As", -0.16, 0.16, 3.0], ["As", -3.0, 0.16, 0.16], ["As", -0.16, 3.01, 0.16], ["As", 2.56, -2.58, -2.57], ["Ga", 4.15, 1.58, -1.29], ["Ga", 1.29, 1.58, -4.15], ["Ga", 4.17, -1.29, 1.58], ["Ga", -1.57, -1.29, -4.17], ["Ga", -1.57, -4.18, -1.28]]}}}, "notes": {"on all the methods": ["Charges from +1 to −1 were calculated, in a supercell of 48 atoms whose images lie 9.8 Å apart. There, at one mean-value k-point, away from Γ, VASP relaxed 62 defect structures with PBEsol, and then, with r²SCAN, the best at each charge that the defect held. A relaxation stops, often at its first step in the second functional, once it is predicted to gain under 4 meV more in the first or 8 meV in the second (16 after its first step), and that gain is counted. One that runs out of steps may have up to 50 meV left. The size correction (after Kumagai and Oba) uses a static permittivity of 12.6. Of the structures in PBEsol, 40 began from random places, at charges of +1 and −1, and one of these came to no usable end. An earlier best structure at each such charge was also relaxed further in PBEsol, towards a tolerance of 0.2 meV. Where PBEsol left other forms near the best there, the lowest few were relaxed in r²SCAN too. Last, four in PBEsol began from the best structure of a nearby charge. That stage found no clearly lower state that is counted. Since the first supercell's size can decide between close structures, four more of them, at charges of +1 and −1, were relaxed in r²SCAN in a larger one too. No clearly lower state came of that.", "Only its likeliest places and some random ones were calculated, so a lower one may have been missed.", "A guest that takes a host atom's site, and leaves that atom between the others, can count as this defect too, but the search often misses such forms. The values aren't compared with those of the two as separate defects, which may cost less.", "Only the nearest neighbours are listed, so longer bonds may be left out.", "Every value leaves out spin–orbit coupling, which in r²SCAN narrows the host's gap by 0.10 eV (8%).", "The host was relaxed with its symmetry kept. On a coarser k-mesh that both codes took, VASP's gap with the supercell's PAW files differs from our DFT code's in HSE06 by −0.017 eV (−1.0%), and in DD-RSH-CAM by −0.084 eV (−4.5%). The conduction-band bottom is set by our DFT code's gap, so depths below it from VASP's cells would change by as much against VASP's own.", "DD-RSH-CAM's share of exact exchange comes from the electronic permittivity in r²SCAN, and wasn't made self-consistent. Fitted to the screening in the random-phase approximation on r²SCAN's bands, its inverse range is 1.20 Å⁻¹.", "The search can still miss a lower structure. In 91 settled defects of a random sample, twelve further random starting structures at each charge that they held lowered the least energy at some Fermi level by over 0.1 eV in 11, in r²SCAN's first supercell. The median of those falls was 0.4 eV (17% of the gap), and the largest 1.9 eV. Counting unstable charges too, 27 of 424 states fell by over 0.1 eV. This record's search had one more round than was tested there, and how often that still misses a structure wasn't measured.", "To scale any error here, 0.1 eV is 6% of this crystal's gap in HSE06. The tests and other runs of ours that the methods' notes cite mostly used earlier builds of the programs."], "on r²SCAN": ["Aligned by the mean electrostatic potential, HSE06's valence-band top lies 0.18 eV below r²SCAN's, and its conduction-band bottom 0.21 eV above r²SCAN's, whose gap is 1.28 eV with the supercell's settings. Unless it is said below, a deep level stays put while those edges move, so its depth changes by that edge's shift.", "With r²SCAN, VASP also relaxed the states that are stable or nearly so in a larger supercell, of 96 atoms whose images lie 13.9 Å apart, and corrected them likewise. That changed their energies by −0.04 eV at +1, −0.04 eV at 0 and 0.00 eV at −1. In that cell they and the perfect crystal were last relaxed with four k-points in place of one, which by itself changed their energies by up to 0.08 eV. The results include those changes, while the structures are the first cell's. Any other charge takes the change of the nearest one that was repeated. Counting from the valence-band top, the first cell alone gave (+1/−1) at 0.15 eV.", "The level (+1/−1) takes more than one electron at once (negative U), and there the charge 0 lies 0.12 eV higher by a hydrogen-like estimate.", "At a charge of −1, it has 1 Al at 1.83 Å. At a charge of +1, it has 1 Al at 1.77 Å and 1 As at 1.98 Å, and one As atom has moved 0.7 Å away from it.", "These energies put the crystal 3 meV per atom above its competing phases of other formulas, which is within the functional's error, so it is taken as level with them, which narrows the chemical potentials' range or fixes them. From its element at 0 K, whatever else that would form, it costs 4.75 eV less.", "F₂ is taken as no richer than at 1000 K and 1 bar, and all else is at 0 K.", "The chemical potentials rest on energies at 0 K in r²SCAN, by our DFT code, of the elements, the host and any competing phases, each relaxed within its symmetry and searched for lower magnetic states in small cells. Those phases were picked from lists of known and predicted crystals by earlier calculations and learned potentials' estimates, so one may have been missed. Unmeasured cells that seem to be only the host with a little of the guest weren't counted."], "on HSE06": ["Our DFT code then relaxed the perfect cell and three of the defect's structures in HSE06, on the same lattice. The perfect cell's atoms hardly moved. The valence-band top and the gap of 1.67 eV are HSE06's by our DFT code for the crystal's own cell, whose atoms were relaxed likewise, but on a k-mesh and with its symmetry kept. That hardly changed the gap.", "At each structure's end our DFT code searched for a lower electronic state, with the net spin free. The atoms were held in that search, so it can miss a state that is lower only once they have moved. For the states that count it found none more than 0.03 eV lower.", "With r²SCAN, VASP also relaxed the states that are stable or nearly so in a larger supercell, of 96 atoms whose images lie 13.9 Å apart, and corrected them likewise. That changed their energies by −0.04 eV at +1, −0.04 eV at 0 and 0.00 eV at −1. In that cell they and the perfect crystal were last relaxed with four k-points in place of one, which by itself changed their energies by up to 0.08 eV. HSE06 wasn't run in that cell, and its energies at those charges are given the same changes. Any other charge takes the change of the nearest one that was repeated.", "As the Fermi level rises through the gap, the defect's charge goes from +1 to −1. (+1/−1) lies 0.26 eV above the valence-band top and 1.42 eV below the conduction-band bottom. It takes more than one electron at once (negative U), and there the charge 0 lies 0.21 eV higher by a hydrogen-like estimate.", "Counting from the valence-band top, the study from r²SCAN's energies, in the same gap, has (+1/−1) at 0.17 eV.", "At a charge of −1, it has 1 Al at 1.82 Å. At a charge of +1, it has 1 Al at 1.76 Å and 1 As at 1.92 Å.", "The defect's own relaxation in HSE06 gained 0.03 eV at +1, 0.01 eV at 0 and 0.01 eV at −1."], "on DD-RSH-CAM": ["Our DFT code then relaxed the perfect cell and three of the defect's structures in DD-RSH-CAM, on the same lattice. The perfect cell's atoms moved by up to 0.01 Å, which gained 0.01 eV, and the defect's structures were given the same moves beforehand. The valence-band top and the gap of 1.89 eV are DD-RSH-CAM's by our DFT code for the crystal's own cell, whose atoms were relaxed likewise, but on a k-mesh and with its symmetry kept. That widened the gap by 0.01 eV. DD-RSH-CAM's share of exact exchange falls from 100% at short range to 9% at long range, which is the inverse of the crystal's electronic permittivity, and is half way between at 0.4 Å.", "At each structure's end our DFT code searched for a lower electronic state, with the net spin free. The atoms were held in that search, so it can miss a state that is lower only once they have moved. For the states that count it found none more than 0.03 eV lower.", "With r²SCAN, VASP also relaxed the states that are stable or nearly so in a larger supercell, of 96 atoms whose images lie 13.9 Å apart, and corrected them likewise. That changed their energies by −0.04 eV at +1, −0.04 eV at 0 and 0.00 eV at −1. In that cell they and the perfect crystal were last relaxed with four k-points in place of one, which by itself changed their energies by up to 0.08 eV. DD-RSH-CAM wasn't run in that cell, and its energies at those charges are given the same changes. Any other charge takes the change of the nearest one that was repeated.", "As the Fermi level rises through the gap, the defect's charge goes from +1 to −1. (+1/−1) lies 0.28 eV above the valence-band top and 1.62 eV below the conduction-band bottom. It takes more than one electron at once (negative U), and there the charge 0 lies 0.23 eV higher by a hydrogen-like estimate.", "Counting from the valence-band top, the study from r²SCAN's energies, in HSE06's gap of 1.7 eV, has (+1/−1) at 0.17 eV. That puts (+1/−1) 1.51 eV below HSE06's conduction-band bottom.", "At a charge of −1, it has 1 Al at 1.81 Å. At a charge of +1, it has 1 Al at 1.73 Å and 1 As at 1.89 Å.", "The defect's own relaxation in DD-RSH-CAM gained 0.06 eV at +1, 0.03 eV at 0 and 0.02 eV at −1."]}, "run_times": ["HSE06 single point, with a search for lower states, in our DFT code (48 atoms): 474 s on 8 vCPUs (Intel Xeon).", "HSE06 relaxation, with a search for lower states, in our DFT code, 4 runs (48 to 49 atoms): 140 to 526 s each on 8 vCPUs (AMD EPYC).", "HSE06 band edges of the host in our DFT code, 2 runs (8 atoms): 14 to 28 s each on 16 vCPUs (AMD EPYC, Intel Xeon).", "HSE06 relaxation of the host's own cell in our DFT code (8 atoms): 14 s on 8 vCPUs (AMD EPYC).", "DD-RSH-CAM single point, with a search for lower states, in our DFT code (48 atoms): 975 s on 8 vCPUs (Intel Xeon).", "DD-RSH-CAM relaxation, with a search for lower states, in our DFT code, 4 runs (48 to 49 atoms): 261 to 812 s each on 8 vCPUs (AMD EPYC).", "DD-RSH-CAM band edges of the host in our DFT code, 2 runs (8 atoms): 17 to 21 s each on 16 vCPUs (AMD EPYC).", "DD-RSH-CAM relaxation of the host's own cell in our DFT code (8 atoms): 29 s on 8 vCPUs (Intel Xeon).", "HSE06 single point of a reference in our DFT code (2 atoms): 5 s on 8 vCPUs (AMD EPYC).", "r²SCAN single point, with a search for lower states, in our DFT code, 3 runs (48 to 49 atoms): 37 to 43 s each on 8 vCPUs (AMD EPYC).", "r²SCAN single point of a reference in our DFT code (2 atoms): 5 s on 8 vCPUs (AMD EPYC)."]}